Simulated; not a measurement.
{"formula": "FrIF4", "space_group": "I4/mcm", "property": "electric field gradients and quadrupole couplings", "method": {"name": "r²SCAN", "program": "dft", "known_error": "In our tests on 74 crystals, 83 quadrupole couplings of various elements lay typically 10% from the measured ones, and within 25% four times in five, though small ones can be far off."}, "notes": ["The gradients are for atoms at rest. Vzz is the tensor's principal value of largest size. A coupling is the size of eQVzz/h, for the isotope's tabulated quadrupole moment Q (Stone, IAEA, INDC(NDS)-0833, 2021).", "Spin–orbit coupling is left out, which can move the gradients at and beside I. In our tests it moved some heavy elements' by next to nothing, and Bi's in Bi₂Se₃ by over half.", "We haven't compared a gradient at Fr with measurement, so the known error doesn't cover it.", "The remaining notes are on the crystal's structure and ground state.", "Nearly all the compounds of Fr from which the hull is built are copies of like elements' compounds, so a missing competing phase is likelier than usual.", "The gap of a halide in r²SCAN is typically 25 to 35% too narrow, by our tests."], "structure": {"cell": {"a": 6.953, "c": 12.525}, "sites": [["Fr", "4a", 0, 0, 0.25], ["I", "4d", 0, 0.5, 0], ["F", "16l", 0.1461, 0.6461, 0.1154]], "relaxed_in": "r²SCAN", "starting_structure": "a guess, made by putting other elements into another crystal's structure, with its cell estimated from like compounds, by learned potentials and a fit to DFT's volumes"}, "values": {"sites": {"Fr": {"Vzz_1e21_V_per_m2": 5.28, "asymmetry": 0.0}, "I": {"Vzz_1e21_V_per_m2": -223, "asymmetry": 0.0, "Vzz_axis": "at right angles to c", "isotope": "127I", "quadrupole_coupling_size_MHz": 3713, "highest_NQR_line_MHz": 1114}, "F": {"Vzz_1e21_V_per_m2": 15.0, "asymmetry": 0.25}}}, "ground_state": {"method": "r²SCAN", "program": "dft", "energy_above_hull_meV_per_atom": 0, "magnetic_order": "none"}, "notes_on_the_results": {"notes": ["Among the atoms of I, Vzz lies along 2 different directions.", "By Löwdin's projections, I's p orbital along the axis of Vzz holds 1.98 electrons, and the two across it 0.67 each on average. These counts move charge from anions to cations, so they compare only between sites with like neighbours, and to about 0.03 electron. In our tests such counts followed large changes of a gradient, but not always those of about 10%."]}, "run_times": {"this_property": ["r²SCAN single point with electric field gradients (12 atoms, 147 k-points): 25 s on 4 vCPUs (Intel Xeon).", "r²SCAN single point (12 atoms, 147 k-points): 36 s on 4 vCPUs (Intel Xeon).", "Together these used 4.1 vCPU-minutes."]}}